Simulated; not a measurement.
{"formula": "C20H24", "space_group": "R-3", "property": "effective masses", "method": {"name": "r²SCAN+rVV10 without spin–orbit coupling or phonons, as the bare bands' conductivity masses, averaged over each edge's carriers at 300 K", "program": "The DFT code and BoltzTraP2 26.3.1"}, "notes": ["A carrier's mass is the harmonic mean over directions.", "The distance to the next band is the least at one k-point, among the states within 0.1 eV of the edge.", "Coordinates of k are in the reciprocal axes of the conventional cell.", "The remaining notes are on the crystal's structure and ground state.", "In a crystal of molecules, the gap in r²SCAN+rVV10 was typically 35 to 45% narrower than by G₀W₀ in our tests."], "caution": "Some of these results are doubtful; see the notes after them.", "structure": {"cell": {"a": 15.611, "c": 5.456}, "sites": [["C", "6c", 0, 0, 0.1393], ["C", "18f", 0.0034, 0.4518, 0.289], ["C", "18f", 0.0728, 0.5979, 0.5426], ["C", "18f", 0.076, 0.5495, 0.3315], ["H", "18f", 0.0058, 0.414, 0.1248], ["H", "18f", -0.0074, 0.7885, 0.9104], ["H", "18f", 0.0245, 0.9505, 0.2114], ["H", "18f", 0.0785, 0.8801, 0.5321]], "relaxed_in": "r²SCAN+rVV10", "starting_structure": "a measured one from the Crystallography Open Database"}, "values": {"electron_mass_mₑ": 2.1, "electron_masses_by_direction_mₑ": {"in the ab plane": 2.4, "along c": 1.7}, "electron_density_of_states_mass_mₑ": 3.7, "effective_density_of_conduction_states_at_300_K_per_cm3": 1.8e+20, "conduction_bottom_at": "Γ", "distance_to_the_next_conduction_band_eV": 0.0, "hole_mass_mₑ": 3.7, "hole_masses_by_direction_mₑ": {"in the ab plane": 16, "along c": 1.5}, "hole_density_of_states_mass_mₑ": 9.9, "effective_density_of_valence_states_at_300_K_per_cm3": 7.9e+20, "valence_top_at": "zone-boundary point k = (0.5, 0, 0.5)", "distance_to_the_next_valence_band_eV": 0.0}, "ground_state": {"method": "r²SCAN+rVV10", "program": "dft", "energy_above_hull_meV_per_atom": 116, "magnetic_order": "none"}, "notes_on_the_results": {"notes": ["The remaining notes are on the crystal's structure and ground state.", "Its volume ends 7% smaller than in the measured structure from which it began. The calculation leaves out thermal and zero-point expansion."], "on_the_method": {"known_error": "We have no test on crystals of molecules or on bands as narrow as its holes', whose masses depend strongly on the functional, and whose real carriers often hop as small polarons."}}, "run_times": {"this_property": ["r²SCAN+rVV10 single point with band energies, 5 runs (44 atoms, 28 k-points): from 5 s (bands at 32 k-points) to 47 s (bands at 320 k-points) on 16 vCPUs, summing to 1.8 min.", "BoltzTraP2, band interpolation and Boltzmann transport (44 atoms, 10 bands, 494 irreducible k-points): 6 s on 4 vCPUs (Intel Xeon).", "Together these used 28 vCPU-minutes."]}}